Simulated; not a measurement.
{"formula": "MgMn2(PO4)2F2", "space_group": "P-1", "property": "magnetic ground state among collinear orders", "method": {"name": "r²SCAN+U (U = 1.7 eV on Mn)", "program": "dft", "known_error": "On oxides and halides with a U in our tests, it told rightly whether a magnet has a net moment or is an antiferromagnet in 158 of 184, missed measured ordered moments by 0.3 μB on average, and gave an order to 10 of 11 that really have none. Its competing phases and elements may have used one too. Put on one zero, their energies agreed within 0.13 meV per atom in nine of ten, but about one magnetic run in fifty ended in another state."}, "notes": ["The moments are spins alone, and a site's is that within a sphere whose radius is about 0.4 of its atom's shortest bond.", "A label such as Mn1 counts that element's sites, in the structure's order.", "In our tests on oxides, the gap in r²SCAN with a U missed measured ones by 0.5 eV on average, and was about as often too wide as too narrow."], "caution": "Some of these results are doubtful; see the notes after them.", "values": {"magnetic_order": "antiferromagnetic", "kind_of_order_is_decided_in_this_method": true, "net_moment_μB_per_formula_unit": 0.0, "site_moments_μB": {"Mn1": [3.39, -3.39], "Mn2": [3.37, -3.37]}, "list_of_orders": [{"order": "the ground state's order (spins opposed in all of the Mn1–Mn2 pairs at 3.81 Å, none at 5.08 Å and all at 5.29 Å)", "energy_meV_per_magnetic_atom": -14.0}, {"order": "spins opposed in all of the Mn1–Mn2 pairs at 3.81 Å, half at 5.08 Å and half at 5.29 Å", "energy_meV_per_magnetic_atom": -13.6}, {"order": "spins opposed in all of the Mn1–Mn2 pairs at 3.81 Å, all at 5.08 Å and none at 5.29 Å", "energy_meV_per_magnetic_atom": -13.2}, {"order": "spins opposed in all of the Mn1–Mn2 pairs at 3.81 Å, none at 5.08 Å and none at 5.29 Å", "energy_meV_per_magnetic_atom": -12.7}, {"order": "parallel spins", "energy_meV_per_magnetic_atom": 0}]}, "structure": {"cell": {"a": 5.084, "b": 5.345, "c": 7.204, "alpha": 109.44, "beta": 106.89, "gamma": 91.3}, "sites": [["Mg", "1a", 0, 0, 0], ["Mn", "1c", 0, 0.5, 0], ["Mn", "1f", 0.5, 0, 0.5], ["P", "2i", 0.3951, 0.5924, 0.745], ["O", "2i", 0.1919, 0.6776, 0.8738], ["O", "2i", 0.3037, 0.317, 0.0982], ["O", "2i", 0.341, 0.2888, 0.6483], ["O", "2i", 0.3483, 0.7459, 0.5985], ["F", "2i", 0.134, 0.8858, 0.2357]], "relaxed_in": "r²SCAN+U (U = 1.7 eV on Mn)", "starting_structure": "a calculated one from the Materials Project"}, "ground_state": {"method": "r²SCAN+U", "program": "dft", "energy_above_hull_meV_per_atom": 55}, "notes_on_the_results": {"notes": ["By their coarse meshes of k-points, the list's energies can be several meV off.", "Learned potentials relaxed some other structures of this formula and put them higher, and DFT didn't calculate them, so one may still be lower.", "Spins are opposed in all of the Mn1–Mn2 pairs at 3.81 Å and in none at 5.08 Å. The spins form alternating (101) layers, 3.4 Å apart.", "This is the lowest state found from 13 collinear starts. The list's distances and energies, per Mn, are from rougher runs with fewer k-points, on the structure relaxed from parallel spins. With the full k-points, and relaxed only where that promised a gain, this state lies 14.0 meV per Mn below parallel spins. Relaxing this order promised next to no gain, so its structure is the one to which the parallel start relaxed. The list leaves out further states, from −9.0 up.", "The electrons with a U may settle in several states, and this is the lowest that a search found in this cell."]}}